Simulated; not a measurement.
{"formula": "RbKMg2H6", "space_group": "P4/mmm", "property": "Bader charges", "method": {"name": "r²SCAN, with Bader's analysis of the density", "program": "our DFT code", "known_error": "In our tests on over 100 crystals, our DFT code's and VASP's mean charges of an element differed by 0.01 e in the median, and by about 0.3 e at most, in perchlorates, where our DFT code's match a calculation with all the electrons."}, "notes": ["A Bader charge is not an oxidation state: in a salt it's usually smaller, and in an alloy it also counts how the atoms share the space.", "Our own script averages the atoms' charges, and gives any maximum of the density on a bond between two like atoms of a non-metal or metalloid to those atoms.", "The remaining notes are on the crystal's structure and ground state.", "The gap in r²SCAN is typically 20 to 30% too narrow, by our tests."], "structure": {"cell": {"a": 4.046, "c": 8.093}, "sites": [["Rb", "1a", 0, 0, 0], ["K", "1b", 0, 0, 0.5], ["Mg", "2h", 0.5, 0.5, 0.2551], ["H", "1c", 0.5, 0.5, 0], ["H", "1d", 0.5, 0.5, 0.5], ["H", "4i", 0, 0.5, 0.2564]], "relaxed_in": "r²SCAN", "starting_structure": "a calculated one, made by putting other elements into a structure from the Materials Project or the Crystallography Open Database and relaxing it with the learned potential PET-OMat"}, "values": {"mean_charges_e": {"Rb": 0.75, "K": 0.79, "Mg": 1.65, "H": -0.81}, "mean_basin_volumes_Å3": {"Rb": 23.5, "K": 19.0, "Mg": 6.2, "H": 12.9}}, "ground_state": {"method": "r²SCAN", "program": "our DFT code", "energy_above_hull_meV_per_atom": 5, "magnetic_order": "none"}, "run_times": {"this_property": ["Our DFT code, r²SCAN single point with Bader charges (10 atoms, 294 k-points): 12 s on 4 vCPUs (Intel Xeon)."]}}